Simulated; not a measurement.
{"formula": "Fe12CoGe3", "space_group": "Pm-3m", "property": "shifts of the vibrations at Γ with pressure", "method": {"name": "harmonic modes at Γ, from force constants by displacements in r²SCAN, in cells with 2% less and more volume, with the shape and atoms relaxed, in the same magnetic order", "program": "The DFT code, with our own scripts for the modes and their slopes", "known_error": "In our only test on a metal, Sb, the slope was nearly twice the measured one, while in 14 insulators without moments, half of 62 measured slopes, all under 10 cm⁻¹ per GPa, were met within 0.4."}, "notes": ["A Grüneisen parameter is −d ln ν/d ln V, and a slope is that times the frequency over the bulk modulus, both at zero pressure and 0 K.", "In our tests, two codes' Grüneisen parameters differed by up to 0.15 for lines above 170 cm⁻¹, and mostly by up to 0.4 for those from 90 to 150, and none under 90 was compared. For a line near 90 cm⁻¹ that pressure softens fast, they were −5.9 and −4.4.", "In our tests on 20 non-magnetic metals in r²SCAN, 1.5 times the k-points along each axis changed the highest line's Grüneisen parameter by 3% or less in 18, and by 10 and 14% in the other two.", "The k-points can move a metal's low modes far: in our tests a denser mesh raised one by half in one metal, and made a large imaginary one real in another.", "The remaining notes are on the crystal's structure and ground state.", "r²SCAN puts the magnetic metals Cr, Fe and Co too low in energy beside many of their compounds, so one that has been made can seem unstable, most of all where that element is among its competing phases.", "r²SCAN can give a metal moments that are too large, or that the real one lacks, and can choose the wrong order."], "caution": "Some of these results are doubtful; see the notes after them.", "structure": {"cell": {"a": 5.769}, "sites": [["Fe", "1a", 0, 0, 0], ["Fe", "3d", 0.5, 0, 0], ["Fe", "8g", 0.2476, 0.2476, 0.2476], ["Co", "1b", 0.5, 0.5, 0.5], ["Ge", "3c", 0, 0.5, 0.5]], "relaxed_in": "r²SCAN", "starting_structure": "a calculated one, made by putting other elements into a structure from the Materials Project or the Crystallography Open Database and relaxing it with the learned potential PET-OMat"}, "values": {"highest_mode_slope_cm-1_per_GPa": 3.6, "highest_mode_gruneisen_parameter": 1.95, "least_gruneisen_parameter_of_modes_from_50_cm-1": 1.35, "modes": [{"frequency_cm-1": 90, "symmetry": "T2u", "allowed_in": "neither Raman nor infrared", "gruneisen_parameter": 2.1, "slope_cm-1_per_GPa": 1.2, "kinetic_energy_and_motion": "Fe 50%, Ge 50%; stretches Fe–Ge"}, {"frequency_cm-1": 109, "symmetry": "T1u", "allowed_in": "infrared", "gruneisen_parameter": 2.0, "slope_cm-1_per_GPa": 1.3, "kinetic_energy_and_motion": "Fe 51%, Ge 36%"}, {"frequency_cm-1": 176, "symmetry": "T1u", "allowed_in": "infrared", "gruneisen_parameter": 1.43, "slope_cm-1_per_GPa": 1.5, "kinetic_energy_and_motion": "Ge 70%, Co 26%; stretches Fe–Ge"}, {"frequency_cm-1": 182, "symmetry": "T2u", "allowed_in": "neither Raman nor infrared", "gruneisen_parameter": 1.75, "slope_cm-1_per_GPa": 1.9, "kinetic_energy_and_motion": "Fe 70%, Ge 30%"}, {"frequency_cm-1": 188, "symmetry": "T1u", "allowed_in": "infrared", "gruneisen_parameter": 1.91, "slope_cm-1_per_GPa": 2.2, "kinetic_energy_and_motion": "Fe 51%, Ge 27%, Co 23%"}, {"frequency_cm-1": 195, "symmetry": "T2g", "allowed_in": "Raman", "gruneisen_parameter": 2.09, "slope_cm-1_per_GPa": 2.5, "kinetic_energy_and_motion": "Fe 100%"}, {"frequency_cm-1": 205, "symmetry": "A2u", "allowed_in": "neither Raman nor infrared", "gruneisen_parameter": 1.48, "slope_cm-1_per_GPa": 1.9, "kinetic_energy_and_motion": "Fe 100%"}, {"frequency_cm-1": 207, "symmetry": "T1g", "allowed_in": "neither Raman nor infrared", "gruneisen_parameter": 1.48, "slope_cm-1_per_GPa": 1.9, "kinetic_energy_and_motion": "Fe 100%"}, {"frequency_cm-1": 211, "symmetry": "T1u", "allowed_in": "infrared", "gruneisen_parameter": 1.96, "slope_cm-1_per_GPa": 2.5, "kinetic_energy_and_motion": "Fe 85%"}, {"frequency_cm-1": 216, "symmetry": "T2g", "allowed_in": "Raman", "gruneisen_parameter": 1.92, "slope_cm-1_per_GPa": 2.5, "kinetic_energy_and_motion": "Fe 100%"}, {"frequency_cm-1": 222, "symmetry": "A1g", "allowed_in": "Raman", "gruneisen_parameter": 2.25, "slope_cm-1_per_GPa": 3.1, "kinetic_energy_and_motion": "Fe 100%"}, {"frequency_cm-1": 224, "symmetry": "T1u", "allowed_in": "infrared", "gruneisen_parameter": 1.92, "slope_cm-1_per_GPa": 2.6, "kinetic_energy_and_motion": "Fe 62%, Ge 19%, Co 18%"}, {"frequency_cm-1": 236, "symmetry": "Eu", "allowed_in": "neither Raman nor infrared", "gruneisen_parameter": 1.35, "slope_cm-1_per_GPa": 1.9, "kinetic_energy_and_motion": "Fe 100%"}, {"frequency_cm-1": 246, "symmetry": "Eg", "allowed_in": "Raman", "gruneisen_parameter": 1.59, "slope_cm-1_per_GPa": 2.4, "kinetic_energy_and_motion": "Fe 100%"}, {"frequency_cm-1": 274, "symmetry": "T1u", "allowed_in": "infrared", "gruneisen_parameter": 1.78, "slope_cm-1_per_GPa": 3.0, "kinetic_energy_and_motion": "Fe 90%"}, {"frequency_cm-1": 302, "symmetry": "T1u", "allowed_in": "infrared", "gruneisen_parameter": 1.75, "slope_cm-1_per_GPa": 3.2, "kinetic_energy_and_motion": "Fe 85%"}, {"frequency_cm-1": 302, "symmetry": "T2u", "allowed_in": "neither Raman nor infrared", "gruneisen_parameter": 1.95, "slope_cm-1_per_GPa": 3.6, "kinetic_energy_and_motion": "Fe 80%, Ge 20%; stretches Fe–Ge"}], "bulk_modulus_GPa": 163}, "ground_state": {"method": "r²SCAN", "program": "dft", "energy_above_hull_meV_per_atom": 64, "magnetic_order": "ferromagnetic"}, "notes_on_the_results": {"notes": ["If it's really a metal, free electrons largely hide the infrared lines.", "A separate calculation of its harmonic spectrum, by frozen waves, found no imaginary mode at its own wavevectors."]}, "run_times": {"this_property": ["r²SCAN relaxation in a fixed cell, 3 runs (16 atoms, 500 k-points, spin-polarised, 3 steps): 21 to 29 s each on 16 vCPUs (AMD EPYC), summing to 77 s.", "r²SCAN finite-difference Γ-point phonons with their ground state, 3 runs (16 atoms, 500 k-points, spin-polarised): 5.3 to 9.0 min each on 16 vCPUs, summing to 20 min.", "Together these used 5.6 vCPU-hours."]}}